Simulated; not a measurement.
{"formula": "Zr5SnGe2", "space_group": "I4/mcm", "property": "optical response and colour of a metal", "method": {"name": "r²SCAN", "program": "dft", "known_error": "In our tests on 21 metals, its reflectance near 633 nm missed the measured one by 4 percentage points in the median, but by 19 to 28 in copper, TiN and AuAl₂, and in an earlier test by 38 in VN."}, "notes": ["The spectrum is that of independent particles, without local fields or spin–orbit coupling. The free electrons' damping isn't calculated, but taken as 0.1 eV. The transitions between bands are smeared by 0.1 eV, and their lifetimes, which would smooth peaks and dips, are left out.", "A reflectance is a flat surface's at normal incidence, and the colour is that of its mirror reflection in daylight. They and ε are means over polarisations. The film is free-standing and has that mean ε, and the sunlight is AM1.5G. The sphere is far smaller than the wavelength, and a value for a range is a mean over photon energy.", "The lowest plasmon is taken as the first energy at which ε₁ rises through zero with an ε₂ under 2, or under 5 if that zero is sharp. The strongest peak of energy loss can lie far higher. Over 8 eV ε₁ often grazes zero, so the plasmon can be many eV wide, and another zero could have counted. Its energy hasn't been tested against measurement."], "values": {"unscreened_plasma_energy_of_free_electrons_eV": 2.34, "least_unscreened_plasma_energy_over_polarisations_eV": 1.93, "polarisation_of_plasmon_and_onset": "across c", "lowest_plasmon_eV": 16.9, "interband_onset_eV": null, "reflectance_percent": {"450 nm": 43, "550 nm": 46, "633 nm": 48, "650 nm": 49}, "permittivity_at_633_nm": {"ε1": 3.5, "ε2": 16}, "interband_ε2": {"0.5 eV": 77, "0.75 eV": 37, "1 eV": 24, "1.25 eV": 18, "1.5 eV": 16, "2 eV": 16, "3 eV": 12, "5 eV": 11}, "colour_CIELAB": {"L*": 73, "a*": 0, "b*": 3, "C*": 3}, "sunlight_absorbed_by_an_opaque_piece_percent": 49, "daylight_through_a_10_nm_film_percent": 29, "width_of_hyperbolic_range_eV": 0.0, "absorption_of_a_small_sphere_in_water_um2_per_um3": {"400 to 700 nm": 15, "700 to 1350 nm": 6.8}, "mean_interband_ε2_from_800_to_2500_nm": 30}, "structure": {"cell": {"a": 7.217, "c": 12.753}, "sites": [["Zr", "4c", 0, 0, 0], ["Zr", "16l", 0.1594, 0.6594, 0.1464], ["Sn", "4a", 0, 0, 0.25], ["Ge", "8h", 0.3621, 0.8621, 0]], "relaxed_in": "r²SCAN", "starting_structure": "a calculated one from the Alexandria database"}, "ground_state": {"method": "r²SCAN", "program": "dft", "energy_above_hull_meV_per_atom": 27, "magnetic_order": "none"}, "notes_on_the_results": {"notes": ["The free electrons' plasma energy is 2.34 eV (2.5 across c and 1.9 along c). The plasmon is given for light polarised across c, where the crystal conducts best. That polarisation's ε₁ first rises through zero at 1.29 eV, but with an ε₂ of 19 that is too damped to count as a plasmon. The lowest zero that is sharp, or has little loss, is the plasmon at 16.90 eV.", "Up to 8 eV, the mean ε₂ of the transitions between bands has a local peak of 11 at 6.1 eV. For light polarised across c, the ε₂ of the transitions between bands is already over 1 at 0.3 eV, the lowest energy that is looked at, so no onset is given. A clear window, in which it stays under 1 just above the plasmon, is looked for only where the plasmon lies under 5 eV.", "At 633 nm, depending on the polarisation, it reflects 49% across c and 46% along c, a contrast of 4 points by the unrounded values.", "The absorption of a small sphere of it in water has no strong, clear peak between 0.5 and 5 eV, but rises to 45 μm² per μm³ by 5 eV. The sphere's plasmon needs ε₁ near −3.5 and a small ε₂.", "From 4.30 eV to 5.13 eV, ε₁ is negative for one polarisation and positive for another, and that is the widest of several such stretches. But to count as hyperbolic it has to be larger in size than ε₂ in both, and no such range is 0.05 eV wide. Within that stretch it comes nearest at 4.68 eV, where ε is 2.0 + 11i across c and −1.8 + 9.6i along c."]}, "run_times": {"this_property": ["r²SCAN single point with independent-particle optics (16 atoms, 200 k-points, 100-point k-mesh for the optics, 248 bands, k·p interpolation between the k-points): 2.0 min on 4 vCPUs (AMD EPYC)."]}}